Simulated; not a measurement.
{"formula": "Y3Ir2", "space_group": "I4/mcm", "property": "surface energy and work function", "of": {"face": "(1 1 0)", "terminations": ["Ir, with 4 Y at 0.14 Å beneath it as cut", "Y8Ir10, with Ir at 1.53 Å beneath it as cut"]}, "method": {"name": "r²SCAN on a slab", "program": "dft", "known_error": "In our r²SCAN tests, work functions were 0.2 eV too low on average and up to 0.7 (37 faces of 16 crystals), and five elements' mean surface energies within 21% of measurement; compounds' are untested."}, "notes": ["The surface stress is rough: in our test on one face of a metal, it went from 0.8 to 1.9 N/m with the mesh and the thickness.", "The cut breaks 22.0 Y–Ir (2.76 to 3.47 Å), 16.0 Y–Y (3.33 to 3.66 Å) and 0.5 Ir–Ir (3.05 Å) bonds per nm², for the two new faces together.", "The slab's two sides differ, so its energy and stress are their means, and any pair of numbers is in the order of the terminations.", "The slab is bare and stoichiometric. A learned potential (PET-OMat) chose its cut and starting positions, from which r²SCAN relaxed it, with its middle held. A reconstruction may have been missed, and no other thickness was tried.", "The values leave out spin–orbit coupling."], "structure": {"cell": {"a": 11.236, "c": 25.142}, "sites": [["Y", "4b", 0, 0.5, 0.25], ["Y", "8g", 0, 0.5, 0.1129], ["Y", "8h", 0.15, 0.65, 0], ["Y", "32m", 0.075, 0.2041, 0.0716], ["Y", "32m", 0.0798, 0.2107, 0.3061], ["Ir", "4a", 0, 0, 0.25], ["Ir", "4c", 0, 0, 0], ["Ir", "8f", 0, 0, 0.1336], ["Ir", "8h", 0.4039, 0.9039, 0], ["Ir", "16l", 0.1544, 0.6544, 0.311], ["Ir", "16l", 0.1793, 0.6793, 0.1062]], "relaxed_in": "r²SCAN", "starting_structure": "a calculated one from the Materials Project", "slab": {"atoms": 140, "thickness_A": 15.9, "surface_cell": {"a": 14.87, "b": 14.87, "gamma": 115.4}}}, "values": {"mean_surface_energy_J_per_m2": 1.36, "work_function_eV": [3.07, 3.44], "mean_tensile_surface_stress_averaged_over_directions_N_per_m": 0.7, "outer_atoms_move_out_from_slab_middle_A": [{"Ir": -0.32}, {"Y": {"least": -0.23, "greatest": 0.2}, "Ir": {"least": -0.42, "greatest": -0.11}}]}, "ground_state": {"method": "r²SCAN", "program": "dft", "energy_above_hull_meV_per_atom": 22, "magnetic_order": "none"}, "notes_on_the_results": {"notes": ["Another cut of this face gives 1.36 J/m², as the mean of its two sides."]}, "run_times": {"this_property": ["The learned potential PET-OMat, first guess at the structure, which DFT may not use (70 atoms): 12 s on 4 vCPUs (AMD EPYC).", "The learned potential PET-OMat, screening and relaxations of candidate slabs, 6 runs: from 9 s (at most 112 atoms) to 5.9 min (at most 149 atoms, 5 faces) on 16 vCPUs (AMD EPYC), summing to 13 min.", "r²SCAN relaxation in a fixed cell, 4 runs (cell with vacuum): from 2.9 min (70 atoms, 16 k-points, 6 steps) to 9.4 min (140 atoms, 9 k-points, 6 steps) on 16 vCPUs, summing to 23 min.", "r²SCAN relaxation in a fixed cell, 2 runs (140 atoms, 12 k-points, cell with vacuum): 13 min (6 steps) and 17 min (10 steps) on 32 vCPUs (Intel Xeon).", "r²SCAN single point, 9 runs: from 93 s (70 atoms, 25 k-points, cell with vacuum) to 22 min (140 atoms, 20 k-points, cell with vacuum) on 16 vCPUs (Intel Xeon), summing to 72 min.", "Together these used 44 vCPU-hours.", "These runs were for 6 cuts of its faces together."]}}